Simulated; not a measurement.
{"formula": "Cs2PbZn2Se4", "space_group": "C2/m", "property": "refractive index and optical absorption", "method": {"name": "r²SCAN+rVV10 by independent particles, moved to HSE06's gap, without excitons, local fields, phonons or spin–orbit coupling", "program": "dft", "known_error": "In our tests on 54 crystals with direct gaps over 1.2 eV, it missed the refractive index measured below the gap by 3% on average, while Abbe numbers were about a quarter too high, and absorption near the edge was often only half the measured."}, "notes": ["If p, d or f levels of Pb form a band edge, spin–orbit coupling mixes them, which can brighten a weak or forbidden transition, though not one that parity forbids, and can shrink the spread between polarisations.", "The onsets share the error of HSE06's gap. In our tests on 56 compounds of Tl, Pb or Bi, HSE06 without spin–orbit coupling missed the measured gap by 0.5 eV on average, and was usually too wide.", "Coordinates of k are in the reciprocal axes of the conventional cell.", "The remaining notes are on the crystal's structure and ground state.", "Without spin–orbit coupling, the gap in r²SCAN+rVV10 of a compound of Pb, Bi or Po can be far wider than the real one, as it is in PbTe and Bi₂Te₃.", "With spin–orbit coupling a gap in r²SCAN+rVV10 is usually too narrow, so it needn't be nearer the real one than the gap without."], "caution": "Some of these results are doubtful; see the notes after them.", "values": {"refractive_index_at_long_wavelengths": 2.46, "electronic_permittivity": 6.06, "refractive_index_at_589_nm": 2.66, "refractive_index_at_589_nm_by_polarisation": {"nearly perpendicular to the ab plane": 2.58, "along b": 2.68, "at 5° from a": 2.72}, "birefringence_at_long_wavelengths": 0.11, "birefringence_at_589_nm": 0.147, "abbe_number": null, "onset_of_direct_absorption_at_1_per_μm_eV": 2.71, "onset_above_band_gap_eV": 0.65, "onset_of_direct_absorption_at_10_per_μm_eV": 3.44, "direct_absorption_at_589_nm_per_μm": 0, "efficiency_of_an_ideal_solar_cell_0.5_μm_thick_by_direct_absorption_percent": 6.8}, "structure": {"cell": {"a": 16.297, "b": 4.223, "c": 8.365, "beta": 109.58}, "sites": [["Cs", "4i", 0.1312, 0, 0.5367], ["Pb", "2a", 0, 0, 0], ["Zn", "4i", 0.3283, 0, 0.0289], ["Se", "4i", 0.2049, 0, 0.1532], ["Se", "4i", 0.4707, 0, 0.2378]], "relaxed_in": "r²SCAN+rVV10", "starting_structure": "a calculated one from the Alexandria database"}, "ground_state": {"method": "r²SCAN+rVV10", "program": "dft", "energy_above_hull_meV_per_atom": 18, "magnetic_order": "none"}, "notes_on_the_results": {"notes": ["Every transition is moved up by 0.41 eV, which makes the least direct gap 2.32 eV, as in HSE06. The band gap in HSE06 is 2.06 eV, and without phonons nothing is absorbed between the two.", "The transition across r²SCAN+rVV10's least direct gap, at a point near k = (0, 0.12, 0.47), is forbidden or nearly so: its Kane energy 2|p|²/m is under 0.01 eV. The first transition at that point whose mean Kane energy is 1 eV or more lies 1.55 eV higher.", "Direct absorption that is under 1 per μm, but can still matter in a thick piece, begins at the least direct gap of 2.32 eV.", "Some polarisation reaches 1 per μm at 2.67 eV, and at 2.77 eV all of them do, a spread of 0.11 eV. The first polarisation lies at 33° from c and the last at 31° from c, 64° apart.", "Up to 9 eV, the mean ε₂, smoothed by 0.1 eV, has peaks of 13 at 4.4 eV and 6.2 at 7.4 eV.", "The mean index rises by 0.1959 from 656 to 486 nm, for an Abbe number of 8.5, which doesn't count, since the crystal absorbs at or near those wavelengths.", "Sunlight (AM1.5G) offers 13.2 mA/cm² above the band gap of 2.06 eV, of which a film 500 nm thick on a mirror, with no reflection at its front, absorbs 4.3 by direct transitions. With only the radiative loss of a perfect absorber with that gap, a film's efficiency would be 6.8%.", "Spin–orbit coupling, which is left out, narrows the least direct gap by 0.22 eV, and may move the onsets by as much. The absorption at 589 nm could then be much stronger."]}, "run_times": {"this_property": ["HSE06 single point with band energies (9 atoms, 36 k-points, bands at 5 k-points): 14 s on 16 vCPUs (Intel Xeon).", "r²SCAN+rVV10 single point with independent-particle optics (9 atoms, 80 k-points, 108 bands, k·p interpolation between the k-points): 68 s on 4 vCPUs (Intel Xeon).", "r²SCAN+rVV10 single point with independent-particle optics (9 atoms, 80 k-points, 1 k-point for the optics, 18 empty bands): 39 s on 4 vCPUs (Intel Xeon).", "Together these used 11 vCPU-minutes."]}}